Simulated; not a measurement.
{"formula": "NiCo5O12", "space_group": "P-1", "property": "lattice thermal conductivity", "of": {"temperature_K": 600}, "method": {"name": "the phonons' Boltzmann equation with three-phonon, four-phonon and isotope scattering but none by spins, and wave-like tunnelling between branches, on forces from r²SCAN+U+rVV10", "program": "The DFT code, phono3py 4.13 and FourPhonon 1.3, with our own scripts for the force constants", "known_error": "In our test of r²SCAN+rVV10 near 300 K on 14 crystals of layers or chains, and none of molecules, it was typically a factor of 1.4 from the measured value, and mostly too high. None of those was a metal or a magnet, or held hydrogen."}, "notes": ["The conductivity is a mean over directions, for the perfect lattice as it is at 0 K, whether or not that survives to this temperature.", "The force constants were fitted to the forces in 70 randomly displaced supercells, with Born charges found by perturbation theory with PBEsol+U, on the crystal as relaxed in that, with a U of 3.32 eV on Co and 6.2 eV on Ni.", "The forces are those of the antiferromagnetic state that was calculated, at 0 K. Heat that the spins carry is left out, and so is their scattering of phonons. That scattering would lower the lattice's part, above all where the spins are disordered. In our test at 300 K, MnF₂, MnO and MnTe, and NiO and Fe₂O₃ with a U, came out at 0.7 to 1.4 times their measured conductivities, but Cr₂O₃ at 3.4 times.", "The strongest bonds set the cubic forces' share, which says little of a loosely held atom.", "The carriers' medians are weighted by the heat that each mode carries, and that of the free path needn't be the product of the other two. These medians follow whichever modes still carry the heat, so more scattering can raise them.", "Branches are counted from the lowest at each wavevector.", "The phonons' mesh has 405 wavevectors, and a listed mode's share of the heat is that of all its equivalent wavevectors together. The modes nearest Γ also stand for the longer waves that the mesh misses, so their shares, and those of the lowest frequencies, depend on the mesh.", "Tunnelling between branches is in the conductivity, and is left out of the shares of the heat and of the medians.", "This cell is nearly made up of copies of a smaller one, whose branches it folds together, so tunnelling's share isn't settled. In our test, on structures that a learned potential relaxed and with its forces, practically pure MgO, Si and AlN in cells of 16 to 64 atoms got 11 to 25% less conductivity than in their own cells, and up to 22% of it counted as tunnelling, against under 1%.", "The crystal is taken as perfectly ordered, and any mixing of its elements on one kind of site, as in a solid solution, would usually lower the conductivity, and greatly if their masses differ widely.", "An element's sites are numbered in the order in which the structure lists them.", "The heat capacity and the diffusivity too are the vibrations' alone.", "Wavevectors q are in the reciprocal axes of the conventional cell.", "The remaining notes are on the crystal's structure and ground state.", "The crystal's structure is within 0.1 Å of space group C2/m.", "In our tests on oxides, the gap in r²SCAN with a U missed measured ones by 0.5 eV on average, and was about as often too wide as too narrow.", "r²SCAN+U+rVV10 can choose the wrong magnetic order, or give one to a crystal that really has none.", "With a U, an order of the d orbitals can distort a crystal far more than it really does."], "caution": "Some of these results are doubtful; see the notes after them.", "values": {"conductivity_W_per_m_K": 56, "conductivity_by_axis_W_per_m_K": null, "principal_conductivities_W_per_m_K": null, "isotopically_pure_conductivity_W_per_m_K": 56, "conductivity_in_100_nm_grains_W_per_m_K": 37, "frequency_below_which_heat_is_carried_in_100_nm_grains_cm-1": {"50%": 188, "90%": 355}, "percent_of_heat_by_the_lowest_three_branches_in_100_nm_grains": 22, "lattice_thermal_diffusivity_mm2_per_s": 15, "isochoric_heat_capacity_MJ_per_m3_K": 3.77, "heat_carriers": {"median_free_path_nm": 37, "median_speed_km_per_s": 5.1, "median_lifetime_ps": 7.0, "percent_of_heat_capacity_that_carries_half_the_heat": 4.7}, "frequency_below_which_heat_is_carried_cm-1": {"50%": 150, "90%": 332}, "percent_of_heat_by_frequency_cm-1": {"0 to 100": 30, "100 to 150": 20, "150 to 200": 15, "200 to 250": 11, "250 to 300": 9, "300 to 350": 6, "350 to 400": 4, "over 400": 4}, "percent_of_heat_by_branch": {"1": 6, "2": 8, "3": 10, "4": 12, "5": 15, "6": 12, "7 to 54": 36}, "modes_that_carry_the_most_heat": [{"branch": 4, "at": "q = (0, 1/9, 0)", "equivalent_wavevectors": 2, "frequency_cm-1": 74, "speed_km_per_s": 8.4, "lifetime_ps": 34, "percent_of_heat": 1.1}, {"branch": 4, "at": "q = (1/9, 0, 0)", "equivalent_wavevectors": 2, "frequency_cm-1": 74, "speed_km_per_s": 8.3, "lifetime_ps": 33, "percent_of_heat": 1.1}, {"branch": 5, "at": "q = (0, 1/9, 1/5)", "equivalent_wavevectors": 2, "frequency_cm-1": 75, "speed_km_per_s": 8.2, "lifetime_ps": 33, "percent_of_heat": 1.0}, {"branch": 5, "at": "q = (1/9, 0, −1/5)", "equivalent_wavevectors": 2, "frequency_cm-1": 76, "speed_km_per_s": 8.2, "lifetime_ps": 31, "percent_of_heat": 0.8}, {"branch": 5, "at": "q = (1/9, 0, 1/5)", "equivalent_wavevectors": 2, "frequency_cm-1": 75, "speed_km_per_s": 8.1, "lifetime_ps": 30, "percent_of_heat": 0.8}, {"branch": 4, "at": "q = (1/9, 1/9, 0)", "equivalent_wavevectors": 2, "frequency_cm-1": 71, "speed_km_per_s": 7.6, "lifetime_ps": 28, "percent_of_heat": 0.7}, {"branch": 5, "at": "q = (0, 1/9, −1/5)", "equivalent_wavevectors": 2, "frequency_cm-1": 76, "speed_km_per_s": 8.1, "lifetime_ps": 30, "percent_of_heat": 0.7}, {"branch": 4, "at": "q = (1/9, 1/9, 1/5)", "equivalent_wavevectors": 2, "frequency_cm-1": 71, "speed_km_per_s": 7.5, "lifetime_ps": 26, "percent_of_heat": 0.6}], "heat_capacity_weighted_anharmonic_linewidth_percent_of_frequency": 0.67, "cubic_forces_at_classical_thermal_displacements_percent_of_harmonic": 17, "four_phonon_percent_of_heat_carrying_phonons_scattering": 9, "tunnelling_percent_of_conductivity": null}, "structure": {"cell": {"a": 4.837, "b": 4.837, "c": 8.832, "alpha": 79.57, "beta": 84.75, "gamma": 60.48}, "sites": [["Ni", "1a", 0, 0, 0], ["Co", "1g", 0, 0.5, 0.5], ["Co", "2i", 0.3335, 0.3335, 0], ["Co", "2i", 0.3333, 0.8334, 0.5], ["O", "2i", 0.0002, 0.8689, 0.3927], ["O", "2i", 0.0005, 0.7025, 0.8932], ["O", "2i", 0.3302, 0.6339, 0.1076], ["O", "2i", 0.3331, 0.0351, 0.8932], ["O", "2i", 0.333, 0.4645, 0.6074], ["O", "2i", 0.3336, 0.2022, 0.3926]], "relaxed_in": "r²SCAN+U+rVV10 (U = 2.4 eV on Ni and 2.3 eV on Co)", "starting_structure": "a calculated one from the Materials Project"}, "ground_state": {"method": "r²SCAN+U+rVV10", "program": "dft", "energy_above_hull_meV_per_atom": 193, "magnetic_order": "antiferromagnetic"}, "notes_on_the_results": {"notes": ["The direction of the lowest principal value lies along the normal to a and b.", "The values by direction aren't settled, since the mesh of phonons is too coarse for them.", "The conductivity would be 15% higher without four-phonon scattering, and 15% lower in the relaxation-time approximation.", "Our own correction for the longest sound waves, which phono3py's mesh samples poorly, gives 5% of the conductivity.", "The grains' walls are taken to scatter every phonon. The conductivity in grains includes 1.3 W/(m K) of tunnelling, which was calculated again with the walls' scattering added to the modes' widths.", "By the fitted force constants, the lowest optical mode at Γ is 37 cm⁻¹, moving the atoms mostly along b, with 55% of its kinetic energy on Co (22% on Co3 and 22% on Co2), 34% on O and 11% on Ni; and the lowest mode of the waves that double the cell, at q = (0, 0, 1/2), is 24 cm⁻¹, moving the atoms mostly along a, with 65% of its kinetic energy on Co (43% on Co3 and 22% on Co1) and 35% on O (12% on O5 and 12% on O1). Under 40 cm⁻¹ the fit can be off by tens of cm⁻¹, and can hide a weak instability. A mode can be low because its atoms are heavy, so these shares needn't show which atom is held most loosely.", "A separate calculation of its harmonic spectrum, by frozen waves, found no imaginary mode at its own wavevectors.", "The remaining notes are on the crystal's structure and ground state.", "The crystal's relaxation began in space group C2/m with 18 atoms in the primitive cell, and didn't keep that symmetry."]}, "run_times": {"this_property": ["Drawing of randomly displaced supercells: 5 s on 4 vCPUs (Intel Xeon).", "r²SCAN+U+rVV10 single point, 42 runs (spin-polarised): from 55 s (108 atoms, 2×2×2 k-mesh) to 6.8 min (180 atoms, 9 k-points) on 16 vCPUs, summing to 1.8 h.", "r²SCAN+U+rVV10 single point, 16 runs (spin-polarised): from 6 s (108 atoms, 2×2×2 k-mesh) to 13 s (180 atoms, 9 k-points) on one H100 GPU, summing to 2.2 min.", "r²SCAN+U+rVV10 single point, 16 runs (144 atoms, 4 k-points, spin-polarised): 4.0 to 12 min each on 4 vCPUs, summing to 1.9 h.", "PBEsol+U single point, 3 runs (36 atoms, spin-polarised): from 43 s (36 k-points) to 2.2 min (128 k-points) on 4 vCPUs (Intel Xeon), summing to 4.0 min.", "PBEsol+U search for the lowest filling of the orbitals (36 atoms, 12 k-points, spin-polarised, light settings): 2.8 min on 16 vCPUs (AMD EPYC).", "PBEsol+U relaxation, 2 runs (36 atoms, 54 k-points, spin-polarised): 4 s (2 steps) and 8 s (10 steps) on one H100 GPU.", "PBEsol+U relaxation (36 atoms, 96 k-points, spin-polarised, 2 steps): 50 s on 16 vCPUs (Intel Xeon).", "PBEsol+U single point with band energies, 2 runs (36 atoms, 96 k-points, spin-polarised): 57 s (bands at 46 k-points) and 1.7 min (bands at 216 k-points) on 16 vCPUs (AMD EPYC).", "PBEsol+U single point with band energies (36 atoms, 96 k-points, bands at 15 k-points, spin-polarised): 4 s on one H100 GPU.", "PBEsol+U DFPT permittivity and Born charges with their ground state (36 atoms, 72 k-points, further k-points of its own for the field's response, spin-polarised): 34 min on 16 vCPUs (Intel Xeon Platinum 8375C).", "phono3py and FourPhonon, phonon Boltzmann transport with three-phonon scattering and randomly sampled four-phonon processes, after a fit of force constants to given forces (18 atoms, 405 three-phonon q-points): 17 min on 16 vCPUs (AMD EPYC).", "Together these used 52 vCPU-hours and 2.5 min of an H100."]}}